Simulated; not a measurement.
{"formula": "YScSe3", "space_group": "C2/m", "property": "point defect", "of": {"defect": "interstitial H"}, "method": {"name": "HSE06 supercell at one k-point, with the atoms held where r²SCAN+rVV10 left them after a search in PBEsol, and corrected for its size", "program": "VASP 6.6.1, with our DFT code for the band gap and the permittivities, and pydefect 0.10.1 for the correction", "known_error": "Hydrogen's levels were 0.09 eV from measured ones on average in eight semiconductors."}, "notes": ["Charges from +1 to −1 were calculated, in a supercell of 50 atoms whose images lie 11.0 Å apart. There, at one mean-value k-point, away from Γ, VASP relaxed twelve defect structures with PBEsol, and then, with r²SCAN+rVV10, the best at each charge that the defect held. A relaxation stops, often at its first step in the second functional, once it is predicted to gain under 4 meV more in the first or 8 meV in the second, and that gain is counted. One that runs out of steps may have up to 50 meV left. The size correction (after Kumagai and Oba) uses a static permittivity of 18 to 26 by axis.", "Only its likeliest places were calculated, so a lower one may have been missed. Only the nearest neighbours are listed, so longer bonds may be left out."], "caution": "The crystal's structure or ground state is in some doubt; see the notes after the results.", "values": {"host_band_gap_eV": 1.44, "stable_charges": [1, -1], "transition_levels": [{"charges": "+1/-1", "above_valence_band_eV": 1.3, "below_conduction_band_eV": 0.14}]}, "structure": {"cell": {"a": 6.822, "b": 12.063, "c": 6.68, "beta": 109.79}, "sites": [["Y", "4g", 0, 0.3318, 0], ["Sc", "2a", 0, 0, 0], ["Sc", "2d", 0, 0.5, 0.5], ["Se", "4i", 0.25, 0, 0.743], ["Se", "8j", 0.244, 0.156, 0.2535]], "relaxed_in": "r²SCAN+rVV10", "starting_structure": "a calculated one from the Alexandria database"}, "ground_state": {"method": "r²SCAN+rVV10", "program": "our DFT code", "energy_above_hull_meV_per_atom": 25, "magnetic_order": "none"}, "notes_on_the_results": {"notes": ["VASP then ran HSE06 on two of the defect's structures and on the perfect cell, with the atoms held. Those are the states that were stable in r²SCAN or might become so, and the hybrid hasn't tested any other charge. The valence-band top is the perfect cell's highest level, moved by r²SCAN's step from its k-point to the true top, and the gap of 1.4 eV is HSE06's by our DFT code.", "As the Fermi level rises through the gap, the defect's charge goes from +1 to −1. (+1/−1) lies 1.30 eV above the valence-band top and 0.14 eV below the conduction-band bottom. It takes more than one electron at once (negative U), and there the charge 0 lies 0.12 eV higher by a hydrogen-like estimate.", "Counting from the valence-band top, the study from r²SCAN+rVV10's energies, in the same gap, has (+1/−1) at 1.20 eV.", "At a charge of +1, it has 1 Se at 1.56 Å. At a charge of −1, it has 1 Sc at 1.88 Å and 1 Y at 2.05 Å.", "The remaining notes are on the crystal's structure and ground state.", "At its size, the gap in r²SCAN+rVV10 is typically 20 to 40% too narrow, by our tests, and can be under half the real one."]}, "run_times": {"this_property": ["Our DFT code, r²SCAN single point, 2 runs (10 atoms): 8 s (36 k-points) and 21 s (180 k-points) on 4 vCPUs (AMD EPYC).", "Our DFT code, r²SCAN single point with band energies, 3 runs (10 atoms): from 12 s (80 k-points, bands at 4 k-points) to 25 s (36 k-points, bands at 68 k-points) on 4 vCPUs (AMD EPYC), summing to 50 s.", "Our DFT code, HSE06 single point (10 atoms, 4×4×4 k-mesh): 78 s on 16 vCPUs (AMD EPYC).", "Our DFT code, r²SCAN DFPT Γ-point phonons, permittivity and Born charges with their ground state (10 atoms, 4×4×4 k-mesh, further k-points of its own for the field's response): 65 s on 16 vCPUs (AMD EPYC).", "pydefect, finite-size charge corrections, 14 runs: 2 to 4 s each on 4 vCPUs, summing to 43 s.", "Its runs, timed or not, include those on the perfect crystal, and the semilocal search for the defect's structures."]}}